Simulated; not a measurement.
{"material": "amorphous Hf₀.₈Y₀.₂O₁.₉ on GaN", "family": "amorphous insulators on GaN and silicon carbide", "design": {"channel": "GaN", "host": "Hf", "guest": "Y", "share": 0.2, "nitrogen": 0}, "what": "one periodic stack of amorphous Hf₀.₈Y₀.₂O₁.₉ and GaN(0001), with two interfaces", "formula": "Ga120Hf32Y8H18N120O85", "method": "Quenched from the melt with the learned potential PET-MAD, and partly relaxed in r²SCAN with the channel's inner planes held. The barriers use this stack's line-up, HSE06 edges for the channel, and dielectric-dependent PBE0 edges for the vibrating glass. The channel is two mirrored halves, whose backs are capped with hydrogen and face each other across a gap.", "check_against_measurements": {"summary": "Barriers for holes were compared with 18 photoemission values from three groups, mostly of simple oxides on GaN. A change of insulator within one group's values was 0.63 eV off, against 1.03 eV for predicting no change, but among the metal oxides alone it was hardly better than predicting no change. Barriers for electrons failed the same check (1.6 eV off, no better than no change), and oxynitrides, the interface's own dipole and the other properties are unchecked.", "properties": {"barrier for holes": {"bar": "missed, with an error in a change of 0.63 eV, where 0.5 was allowed and predicting no change gives 1.03", "least_change_taken_as_resolved": "0.65 eV"}}, "failed": {"barrier for electrons": "an error in a change of 1.63 eV, against a bar of 0.50 and 1.60 for predicting no change"}}, "known_limit": "Against 12 measured cases on GaN and SiC, ten of this method's conduction edges were within about 0.8 eV, as often high as low. MgO's was about 3 eV too low, and that of an oxide of Al and Ti 1.5 eV too high. So a change in the barrier for electrons between insulators was no better than predicting none.", "caveats": ["By our own rule, a cell is partly crystallised if its cations' strongest Bragg peak is over half a perfect crystal's. Glassy ones have 0.15 to 0.4 of it, and some lie between.", "The hybrid's gaps of these glasses can miss those of real films by about 2 eV either way. Silica's is 9.9 eV against a measured 8.9 (Afanas'ev and Stesmans, 2000), and MgO's barriers on GaN are 2.3 eV for holes and 0.1 for electrons, against a measured 1.2 and 2.8 (Supardan and colleagues, 2019)."], "against_photoemission": "This very pair wasn't compared. In the check's HfO₂ on GaN, the barrier for holes is 0.31 eV above the median of 2 series of measurements (whose values span 1.3 eV). This design may miss by another amount.", "quench_ps": 13.8, "partly_crystallised": false, "strongest_bragg_peak_of_the_cations": 0.307, "barriers_ev": {"electrons": 1.86, "holes": 1.252}, "r2scan_gap_at_one_k_point_ev": 2.3, "largest_force_left_ev_angstrom": 0.112, "structure_from_learned_potential": {"lattice_angstrom": [[9.567, 5.524, 0.0], [-9.567, 5.524, 0.0], [0.0, 0.0, 46.958]], "sites_fractional": [["Ga", 0.0023, 0.5054, 0.5971], ["Ga", 0.1769, 0.8367, 0.5998], ["Ga", 0.0091, 0.0031, 0.5983], ["Ga", 0.169, 0.3407, 0.598], ["Ga", 0.3513, 0.6681, 0.5986], ["Ga", 0.3344, 0.1705, 0.5962], ["Ga", 0.5002, 0.4955, 0.5966], ["Ga", 0.6749, 0.8459, 0.597], ["Ga", 0.5108, 0.0075, 0.599], ["Ga", 0.6725, 0.3398, 0.5981], ["Ga", 0.8339, 0.6716, 0.596], ["Ga", 0.844, 0.1763, 0.5958], ["N", 0.1783, 0.67, 0.5864], ["N", 0.3406, 0.0041, 0.5849], ["N", 0.1696, 0.1736, 0.5837], ["N", 0.3383, 0.5003, 0.5832], ["N", 0.5076, 0.842, 0.5835], ["N", 0.5042, 0.3334, 0.5832], ["N", 0.6646, 0.6718, 0.5841], ["N", 0.8436, 0.0067, 0.5839], ["N", 0.6735, 0.1737, 0.5843], ["N", 0.8358, 0.5051, 0.5831], ["N", 0.0079, 0.834, 0.5844], ["N", 0.005, 0.342, 0.5825], ["Ga", 0.1687, 0.6674, 0.5434], ["Ga", 0.3344, 0.0, 0.5428], ["Ga", 0.1667, 0.1679, 0.5423], ["Ga", 0.3335, 0.4999, 0.5421], ["Ga", 0.5008, 0.8345, 0.5423], ["Ga", 0.5007, 0.3333, 0.5419], ["Ga", 0.6658, 0.6673, 0.5422], ["Ga", 0.835, 0.0007, 0.5422], ["Ga", 0.667, 0.1675, 0.5425], ["Ga", 0.8334, 0.5, 0.542], ["Ga", 0.0017, 0.8336, 0.5426], ["Ga", 0.0009, 0.3347, 0.5417], ["N", 0.0, 0.5, 0.5286], ["N", 0.1667, 0.8333, 0.5286], ["N", 0.0, 0.0, 0.5286], ["N", 0.1667, 0.3333, 0.5286], ["N", 0.3333, 0.6667, 0.5286], ["N", 0.3333, 0.1667, 0.5286], ["N", 0.5, 0.5, 0.5286], ["N", 0.6667, 0.8333, 0.5286], ["N", 0.5, 0.0, 0.5286], ["N", 0.6667, 0.3333, 0.5286], ["N", 0.8333, 0.6667, 0.5286], ["N", 0.8333, 0.1667, 0.5286], ["Ga", 0.0, 0.5, 0.4869], ["Ga", 0.1667, 0.8333, 0.4869], ["Ga", 0.0, 0.0, 0.4869], ["Ga", 0.1667, 0.3333, 0.4869], ["Ga", 0.3333, 0.6667, 0.4869], ["Ga", 0.3333, 0.1667, 0.4869], ["Ga", 0.5, 0.5, 0.4869], ["Ga", 0.6667, 0.8333, 0.4869], ["Ga", 0.5, 0.0, 0.4869], ["Ga", 0.6667, 0.3333, 0.4869], ["Ga", 0.8333, 0.6667, 0.4869], ["Ga", 0.8333, 0.1667, 0.4869], ["N", 0.1667, 0.6667, 0.4733], ["N", 0.3333, 1.0, 0.4733], ["N", 0.1667, 0.1667, 0.4733], ["N", 0.3333, 0.5, 0.4733], ["N", 0.5, 0.8333, 0.4733], ["N", 0.5, 0.3333, 0.4733], ["N", 0.6667, 0.6667, 0.4733], ["N", 0.8333, 1.0, 0.4733], ["N", 0.6667, 0.1667, 0.4733], ["N", 0.8333, 0.5, 0.4733], ["N", 0.0, 0.8333, 0.4733], ["N", 1.0, 0.3333, 0.4733], ["Ga", 0.1667, 0.6667, 0.4316], ["Ga", 0.3333, 1.0, 0.4316], ["Ga", 0.1667, 0.1667, 0.4316], ["Ga", 0.3333, 0.5, 0.4316], ["Ga", 0.5, 0.8333, 0.4316], ["Ga", 0.5, 0.3333, 0.4316], ["Ga", 0.6667, 0.6667, 0.4316], ["Ga", 0.8333, 1.0, 0.4316], ["Ga", 0.6667, 0.1667, 0.4316], ["Ga", 0.8333, 0.5, 0.4316], ["Ga", 0.0, 0.8333, 0.4316], ["Ga", 1.0, 0.3333, 0.4316], ["N", 0.0, 0.5, 0.4179], ["N", 0.1667, 0.8333, 0.4179], ["N", 0.0, 0.0, 0.4179], ["N", 0.1667, 0.3333, 0.4179], ["N", 0.3333, 0.6667, 0.4179], ["N", 0.3333, 0.1667, 0.4179], ["N", 0.5, 0.5, 0.4179], ["N", 0.6667, 0.8333, 0.4179], ["N", 0.5, 0.0, 0.4179], ["N", 0.6667, 0.3333, 0.4179], ["N", 0.8333, 0.6667, 0.4179], ["N", 0.8333, 0.1667, 0.4179], ["Ga", 0.0, 0.5, 0.3763], ["Ga", 0.1667, 0.8333, 0.3763], ["Ga", 0.0, 0.0, 0.3763], ["Ga", 0.1667, 0.3333, 0.3763], ["Ga", 0.3333, 0.6667, 0.3763], ["Ga", 0.3333, 0.1667, 0.3763], ["Ga", 0.5, 0.5, 0.3763], ["Ga", 0.6667, 0.8333, 0.3763], ["Ga", 0.5, 0.0, 0.3763], ["Ga", 0.6667, 0.3333, 0.3763], ["Ga", 0.8333, 0.6667, 0.3763], ["Ga", 0.8333, 0.1667, 0.3763], ["N", 0.1667, 0.6667, 0.3626], ["N", 0.3333, 1.0, 0.3626], ["N", 0.1667, 0.1667, 0.3626], ["N", 0.3333, 0.5, 0.3626], ["N", 0.5, 0.8333, 0.3626], ["N", 0.5, 0.3333, 0.3626], ["N", 0.6667, 0.6667, 0.3626], ["N", 0.8333, 1.0, 0.3626], ["N", 0.6667, 0.1667, 0.3626], ["N", 0.8333, 0.5, 0.3626], ["N", 0.0, 0.8333, 0.3626], ["N", 1.0, 0.3333, 0.3626], ["H", 0.3333, 1.0, 0.3409], ["H", 0.1667, 0.1667, 0.3409], ["H", 0.3333, 0.5, 0.3409], ["H", 0.5, 0.8333, 0.3409], ["H", 0.6667, 0.6667, 0.3409], ["H", 0.6667, 0.1667, 0.3409], ["H", 0.8333, 0.5, 0.3409], ["H", 0.0, 0.8333, 0.3409], ["H", 1.0, 0.3333, 0.3409], ["Ga", 0.0036, 0.4996, 0.9985], ["Ga", 0.1665, 0.8336, 1.0], ["Ga", 0.9912, 0.9943, 0.9999], ["Ga", 0.1657, 0.3303, 0.0081], ["Ga", 0.3296, 0.667, 0.0026], ["Ga", 0.3288, 0.1636, 0.9977], ["Ga", 0.4978, 0.4992, 0.0001], ["Ga", 0.6561, 0.8287, 0.9999], ["Ga", 0.5008, 0.0003, 0.0], ["Ga", 0.6643, 0.3297, 0.999], ["Ga", 0.8289, 0.6657, 0.9979], ["Ga", 0.8349, 0.1692, 0.9993], ["N", 0.1625, 0.6658, 0.0144], ["N", 0.3333, 0.0001, 0.0132], ["N", 0.1593, 0.1605, 0.0143], ["N", 0.3319, 0.4988, 0.0145], ["N", 0.4956, 0.8323, 0.0149], ["N", 0.496, 0.3305, 0.0128], ["N", 0.6641, 0.6655, 0.0138], ["N", 0.826, 0.9983, 0.0129], ["N", 0.6694, 0.1688, 0.0138], ["N", 0.8348, 0.4999, 0.0115], ["N", 0.9967, 0.83, 0.013], ["N", 0.9997, 0.3336, 0.0142], ["Ga", 0.1656, 0.6667, 0.0555], ["Ga", 0.3337, 0.0, 0.0547], ["Ga", 0.1661, 0.1637, 0.0561], ["Ga", 0.3353, 0.5015, 0.0565], ["Ga", 0.5005, 0.8342, 0.0557], ["Ga", 0.4995, 0.3325, 0.0545], ["Ga", 0.6671, 0.667, 0.0551], ["Ga", 0.8321, 0.9999, 0.0548], ["Ga", 0.667, 0.1672, 0.0551], ["Ga", 0.8335, 0.5003, 0.0541], ["Ga", 0.9993, 0.8321, 0.0548], ["Ga", 0.9979, 0.3335, 0.0562], ["N", 0.0, 0.5, 0.0689], ["N", 0.1667, 0.8333, 0.0689], ["N", 0.0, 0.0, 0.0689], ["N", 0.1667, 0.3333, 0.0689], ["N", 0.3333, 0.6667, 0.0689], ["N", 0.3333, 0.1667, 0.0689], ["N", 0.5, 0.5, 0.0689], ["N", 0.6667, 0.8333, 0.0689], ["N", 0.5, 0.0, 0.0689], ["N", 0.6667, 0.3333, 0.0689], ["N", 0.8333, 0.6667, 0.0689], ["N", 0.8333, 0.1667, 0.0689], ["Ga", 0.0, 0.5, 0.1106], ["Ga", 0.1667, 0.8333, 0.1106], ["Ga", 0.0, 0.0, 0.1106], ["Ga", 0.1667, 0.3333, 0.1106], ["Ga", 0.3333, 0.6667, 0.1106], ["Ga", 0.3333, 0.1667, 0.1106], ["Ga", 0.5, 0.5, 0.1106], ["Ga", 0.6667, 0.8333, 0.1106], ["Ga", 0.5, 0.0, 0.1106], ["Ga", 0.6667, 0.3333, 0.1106], ["Ga", 0.8333, 0.6667, 0.1106], ["Ga", 0.8333, 0.1667, 0.1106], ["N", 0.1667, 0.6667, 0.1242], ["N", 0.3333, 1.0, 0.1242], ["N", 0.1667, 0.1667, 0.1242], ["N", 0.3333, 0.5, 0.1242], ["N", 0.5, 0.8333, 0.1242], ["N", 0.5, 0.3333, 0.1242], ["N", 0.6667, 0.6667, 0.1242], ["N", 0.8333, 1.0, 0.1242], ["N", 0.6667, 0.1667, 0.1242], ["N", 0.8333, 0.5, 0.1242], ["N", 0.0, 0.8333, 0.1242], ["N", 1.0, 0.3333, 0.1242], ["Ga", 0.1667, 0.6667, 0.1659], ["Ga", 0.3333, 1.0, 0.1659], ["Ga", 0.1667, 0.1667, 0.1659], ["Ga", 0.3333, 0.5, 0.1659], ["Ga", 0.5, 0.8333, 0.1659], ["Ga", 0.5, 0.3333, 0.1659], ["Ga", 0.6667, 0.6667, 0.1659], ["Ga", 0.8333, 1.0, 0.1659], ["Ga", 0.6667, 0.1667, 0.1659], ["Ga", 0.8333, 0.5, 0.1659], ["Ga", 0.0, 0.8333, 0.1659], ["Ga", 1.0, 0.3333, 0.1659], ["N", 0.0, 0.5, 0.1796], ["N", 0.1667, 0.8333, 0.1796], ["N", 0.0, 0.0, 0.1796], ["N", 0.1667, 0.3333, 0.1796], ["N", 0.3333, 0.6667, 0.1796], ["N", 0.3333, 0.1667, 0.1796], ["N", 0.5, 0.5, 0.1796], ["N", 0.6667, 0.8333, 0.1796], ["N", 0.5, 0.0, 0.1796], ["N", 0.6667, 0.3333, 0.1796], ["N", 0.8333, 0.6667, 0.1796], ["N", 0.8333, 0.1667, 0.1796], ["Ga", 0.0, 0.5, 0.2212], ["Ga", 0.1667, 0.8333, 0.2212], ["Ga", 0.0, 0.0, 0.2212], ["Ga", 0.1667, 0.3333, 0.2212], ["Ga", 0.3333, 0.6667, 0.2212], ["Ga", 0.3333, 0.1667, 0.2212], ["Ga", 0.5, 0.5, 0.2212], ["Ga", 0.6667, 0.8333, 0.2212], ["Ga", 0.5, 0.0, 0.2212], ["Ga", 0.6667, 0.3333, 0.2212], ["Ga", 0.8333, 0.6667, 0.2212], ["Ga", 0.8333, 0.1667, 0.2212], ["N", 0.1667, 0.6667, 0.2349], ["N", 0.3333, 1.0, 0.2349], ["N", 0.1667, 0.1667, 0.2349], ["N", 0.3333, 0.5, 0.2349], ["N", 0.5, 0.8333, 0.2349], ["N", 0.5, 0.3333, 0.2349], ["N", 0.6667, 0.6667, 0.2349], ["N", 0.8333, 1.0, 0.2349], ["N", 0.6667, 0.1667, 0.2349], ["N", 0.8333, 0.5, 0.2349], ["N", 0.0, 0.8333, 0.2349], ["N", 1.0, 0.3333, 0.2349], ["H", 0.3333, 1.0, 0.2566], ["H", 0.1667, 0.1667, 0.2566], ["H", 0.3333, 0.5, 0.2566], ["H", 0.5, 0.8333, 0.2566], ["H", 0.6667, 0.6667, 0.2566], ["H", 0.6667, 0.1667, 0.2566], ["H", 0.8333, 0.5, 0.2566], ["H", 0.0, 0.8333, 0.2566], ["H", 1.0, 0.3333, 0.2566], ["O", 0.5492, 0.0057, 0.638], ["O", 0.3339, 0.175, 0.636], ["O", 0.7931, 0.3311, 0.794], ["O", 0.7477, 0.0676, 0.859], ["O", 0.9918, 0.7206, 0.6845], ["Y", 0.4321, 0.5392, 0.82], ["O", 0.8929, 0.9452, 0.8455], ["Hf", 0.8082, 0.7458, 0.8203], ["O", 0.6674, 0.3547, 0.6379], ["O", 0.2856, 0.376, 0.7931], ["O", 0.9133, 0.2132, 0.7418], ["O", 0.4197, 0.7342, 0.8243], ["Hf", 0.1207, 0.9185, 0.7679], ["Hf", 0.0212, 0.3498, 0.9282], ["O", 0.1302, 0.5397, 0.8022], ["O", 0.8118, 0.9507, 0.7004], ["O", 0.0341, 0.7642, 0.7386], ["Hf", 0.2451, 0.7418, 0.82], ["O", 0.2352, 0.1065, 0.803], ["O", 0.5145, 0.416, 0.7533], ["O", 0.8682, 0.2055, 0.9598], ["O", 0.1084, 0.1844, 0.8591], ["Hf", 0.8305, 0.5377, 0.6615], ["O", 0.4427, 0.4083, 0.6933], ["O", 0.5817, 0.9251, 0.7488], ["O", 0.654, 0.1978, 0.7424], ["O", 0.7707, 0.485, 0.7409], ["O", 0.2762, 0.1398, 0.9614], ["O", 0.5702, 0.1025, 0.903], ["O", 0.2668, 0.1063, 0.8976], ["Hf", 0.1924, 0.0038, 0.6602], ["Hf", 0.6275, 0.8933, 0.8322], ["Hf", 0.9393, 0.4827, 0.8184], ["O", 0.7113, 0.715, 0.734], ["Hf", 0.6853, 0.4357, 0.7806], ["O", 0.2208, 0.8567, 0.6398], ["O", 0.9826, 0.9659, 0.7447], ["Hf", 0.6234, 0.8318, 0.7193], ["O", 0.1808, 0.2411, 0.7435], ["O", 0.6291, 0.7184, 0.8463], ["Y", 0.6211, 0.551, 0.8756], ["O", 0.0652, 0.2007, 0.912], ["Hf", 0.096, 0.6496, 0.7111], ["O", 0.8404, 0.2565, 0.9063], ["Hf", 0.0099, 0.3641, 0.6607], ["O", 0.3944, 0.1156, 0.6843], ["Hf", 0.2792, 0.2964, 0.8924], ["O", 0.0206, 0.4884, 0.7398], ["O", 0.794, 0.6588, 0.6342], ["Y", 0.4536, 0.0294, 0.7237], ["Hf", 0.1822, 0.6843, 0.9351], ["O", 0.966, 0.4995, 0.6362], ["Hf", 0.7854, 0.8254, 0.9363], ["O", 0.5068, 0.2598, 0.7938], ["Hf", 0.9143, 0.8177, 0.7114], ["O", 0.6586, 0.332, 0.9597], ["O", 0.9345, 0.9002, 0.9042], ["Hf", 0.0146, 0.1305, 0.7181], ["O", 0.2842, 0.8223, 0.7073], ["O", 0.9898, 0.8907, 0.801], ["O", 0.6248, 0.8045, 0.9608], ["O", 0.8296, 0.2106, 0.6874], ["Hf", 0.8313, 0.3329, 0.7224], ["O", 0.4977, 0.6776, 0.6894], ["O", 0.7748, 0.5263, 0.905], ["O", 0.8396, 0.6662, 0.8561], ["Hf", 0.0516, 0.0933, 0.8199], ["Hf", 0.607, 0.6695, 0.6528], ["O", 0.1243, 0.7898, 0.9044], ["Hf", 0.718, 0.0397, 0.661], ["O", 0.5415, 0.0131, 0.9626], ["O", 0.0508, 0.9967, 0.6354], ["O", 0.9373, 0.472, 0.689], ["O", 0.2542, 0.8683, 0.79], ["O", 0.6726, 0.3917, 0.6904], ["Hf", 0.337, 0.2556, 0.7692], ["O", 0.0782, 0.652, 0.8461], ["O", 0.2639, 0.4529, 0.9195], ["Y", 0.745, 0.1019, 0.7763], ["O", 0.729, 0.8935, 0.7999], ["Hf", 0.4359, 0.6324, 0.9342], ["O", 0.0483, 0.4959, 0.96], ["O", 0.5307, 0.188, 0.8521], ["O", 0.8516, 0.4101, 0.8573], ["O", 0.3221, 0.6615, 0.9638], ["Y", 0.1303, 0.9847, 0.9346], ["Hf", 0.9605, 0.6177, 0.8825], ["Y", 0.3515, 0.9671, 0.8897], ["O", 0.8647, 0.1918, 0.6352], ["O", 0.8707, 0.5982, 0.801], ["O", 0.5699, 0.0258, 0.81], ["O", 0.3934, 0.429, 0.8598], ["Hf", 0.6266, 0.5104, 0.7184], ["O", 0.4831, 0.3817, 0.9081], ["Hf", 0.634, 0.4683, 0.9384], ["O", 0.7566, 0.9785, 0.9153], ["Y", 0.1199, 0.3891, 0.7664], ["O", 0.4908, 0.5073, 0.9608], ["O", 0.2004, 0.5777, 0.6809], ["Y", 0.3691, 0.8027, 0.6645], ["Hf", 0.6895, 0.0949, 0.9349], ["O", 0.3015, 0.0694, 0.7497], ["O", 0.4301, 0.6854, 0.6349], ["O", 0.0527, 0.525, 0.9065], ["Hf", 0.4928, 0.3015, 0.6631], ["O", 0.1122, 0.3034, 0.6918], ["O", 0.2999, 0.532, 0.7369], ["Hf", 0.7072, 0.2161, 0.8713], ["O", 0.5019, 0.476, 0.637], ["O", 0.9503, 0.9555, 0.9617], ["Hf", 0.4286, 0.0844, 0.8174], ["O", 0.6316, 0.5628, 0.8043], ["O", 0.1609, 0.8209, 0.9604], ["Hf", 0.3016, 0.4837, 0.6988], ["O", 0.5639, 0.9466, 0.6914], ["O", 0.1565, 0.3791, 0.6351], ["O", 0.9742, 0.1896, 0.7984], ["O", 0.3649, 0.7612, 0.9137], ["O", 0.3223, 0.9164, 0.8458], ["O", 0.7103, 0.8707, 0.6383], ["O", 0.7898, 0.6574, 0.9584], ["Hf", 0.9194, 0.049, 0.8834], ["O", 0.7321, 0.6516, 0.6842], ["O", 0.074, 0.0027, 0.6939], ["O", 0.6176, 0.6678, 0.913]]}, "structure_after_r2scan": {"lattice_angstrom": [[9.567, 5.524, 0.0], [-9.567, 5.524, 0.0], [0.0, 0.0, 46.958]], "sites_fractional": [["Ga", 0.0004, 0.5028, 0.5973], ["Ga", 0.1752, 0.8347, 0.5997], ["Ga", 0.0077, 0.0011, 0.5981], ["Ga", 0.1674, 0.3386, 0.598], ["Ga", 0.3496, 0.666, 0.5985], ["Ga", 0.3329, 0.1681, 0.5963], ["Ga", 0.4987, 0.4931, 0.5967], ["Ga", 0.673, 0.843, 0.5973], ["Ga", 0.5091, 0.005, 0.5988], ["Ga", 0.6707, 0.3373, 0.5981], ["Ga", 0.8328, 0.6695, 0.5961], ["Ga", 0.8423, 0.1735, 0.5958], ["N", 0.1766, 0.6679, 0.5863], ["N", 0.3393, 0.0022, 0.5849], ["N", 0.1685, 0.1718, 0.5838], ["N", 0.337, 0.4981, 0.5833], ["N", 0.5066, 0.8397, 0.5835], ["N", 0.5026, 0.3312, 0.5833], ["N", 0.6633, 0.6696, 0.5842], ["N", 0.8418, 0.0041, 0.584], ["N", 0.6724, 0.1717, 0.5843], ["N", 0.8342, 0.503, 0.5832], ["N", 0.0067, 0.8321, 0.5843], ["N", 0.0032, 0.3399, 0.5826], ["Ga", 0.1684, 0.6671, 0.5434], ["Ga", 0.3343, 0.9999, 0.5429], ["Ga", 0.1666, 0.1678, 0.5424], ["Ga", 0.3333, 0.4996, 0.5422], ["Ga", 0.5008, 0.8344, 0.5423], ["Ga", 0.5005, 0.3331, 0.542], ["Ga", 0.6656, 0.6671, 0.5423], ["Ga", 0.8347, 0.0003, 0.5423], ["Ga", 0.6669, 0.1673, 0.5426], ["Ga", 0.8332, 0.4999, 0.5421], ["Ga", 0.0015, 0.8332, 0.5426], ["Ga", 0.0008, 0.3345, 0.5418], ["N", 0.0, 0.5, 0.5286], ["N", 0.1667, 0.8333, 0.5286], ["N", 0.0, 0.0, 0.5286], ["N", 0.1667, 0.3333, 0.5286], ["N", 0.3333, 0.6667, 0.5286], ["N", 0.3333, 0.1667, 0.5286], ["N", 0.5, 0.5, 0.5286], ["N", 0.6667, 0.8333, 0.5286], ["N", 0.5, 0.0, 0.5286], ["N", 0.6667, 0.3333, 0.5286], ["N", 0.8333, 0.6667, 0.5286], ["N", 0.8333, 0.1667, 0.5286], ["Ga", 0.0, 0.5, 0.4869], ["Ga", 0.1667, 0.8333, 0.4869], ["Ga", 0.0, 0.0, 0.4869], ["Ga", 0.1667, 0.3333, 0.4869], ["Ga", 0.3333, 0.6667, 0.4869], ["Ga", 0.3333, 0.1667, 0.4869], ["Ga", 0.5, 0.5, 0.4869], ["Ga", 0.6667, 0.8333, 0.4869], ["Ga", 0.5, 0.0, 0.4869], ["Ga", 0.6667, 0.3333, 0.4869], ["Ga", 0.8333, 0.6667, 0.4869], ["Ga", 0.8333, 0.1667, 0.4869], ["N", 0.1667, 0.6667, 0.4733], ["N", 0.3333, 1.0, 0.4733], ["N", 0.1667, 0.1667, 0.4733], ["N", 0.3333, 0.5, 0.4733], ["N", 0.5, 0.8333, 0.4733], ["N", 0.5, 0.3333, 0.4733], ["N", 0.6667, 0.6667, 0.4733], ["N", 0.8333, 1.0, 0.4733], ["N", 0.6667, 0.1667, 0.4733], ["N", 0.8333, 0.5, 0.4733], ["N", 0.0, 0.8333, 0.4733], ["N", 1.0, 0.3333, 0.4733], ["Ga", 0.1667, 0.6667, 0.4316], ["Ga", 0.3333, 1.0, 0.4316], ["Ga", 0.1667, 0.1667, 0.4316], ["Ga", 0.3333, 0.5, 0.4316], ["Ga", 0.5, 0.8333, 0.4316], ["Ga", 0.5, 0.3333, 0.4316], ["Ga", 0.6667, 0.6667, 0.4316], ["Ga", 0.8333, 1.0, 0.4316], ["Ga", 0.6667, 0.1667, 0.4316], ["Ga", 0.8333, 0.5, 0.4316], ["Ga", 0.0, 0.8333, 0.4316], ["Ga", 1.0, 0.3333, 0.4316], ["N", 0.0, 0.5, 0.4179], ["N", 0.1667, 0.8333, 0.4179], ["N", 0.0, 0.0, 0.4179], ["N", 0.1667, 0.3333, 0.4179], ["N", 0.3333, 0.6667, 0.4179], ["N", 0.3333, 0.1667, 0.4179], ["N", 0.5, 0.5, 0.4179], ["N", 0.6667, 0.8333, 0.4179], ["N", 0.5, 0.0, 0.4179], ["N", 0.6667, 0.3333, 0.4179], ["N", 0.8333, 0.6667, 0.4179], ["N", 0.8333, 0.1667, 0.4179], ["Ga", 0.0, 0.5, 0.3763], ["Ga", 0.1667, 0.8333, 0.3763], ["Ga", 0.0, 0.0, 0.3763], ["Ga", 0.1667, 0.3333, 0.3763], ["Ga", 0.3333, 0.6667, 0.3763], ["Ga", 0.3333, 0.1667, 0.3763], ["Ga", 0.5, 0.5, 0.3763], ["Ga", 0.6667, 0.8333, 0.3763], ["Ga", 0.5, 0.0, 0.3763], ["Ga", 0.6667, 0.3333, 0.3763], ["Ga", 0.8333, 0.6667, 0.3763], ["Ga", 0.8333, 0.1667, 0.3763], ["N", 0.1667, 0.6667, 0.3626], ["N", 0.3333, 1.0, 0.3626], ["N", 0.1667, 0.1667, 0.3626], ["N", 0.3333, 0.5, 0.3626], ["N", 0.5, 0.8333, 0.3626], ["N", 0.5, 0.3333, 0.3626], ["N", 0.6667, 0.6667, 0.3626], ["N", 0.8333, 1.0, 0.3626], ["N", 0.6667, 0.1667, 0.3626], ["N", 0.8333, 0.5, 0.3626], ["N", 0.0, 0.8333, 0.3626], ["N", 1.0, 0.3333, 0.3626], ["H", 0.3333, 1.0, 0.3409], ["H", 0.1667, 0.1667, 0.3409], ["H", 0.3333, 0.5, 0.3409], ["H", 0.5, 0.8333, 0.3409], ["H", 0.6667, 0.6667, 0.3409], ["H", 0.6667, 0.1667, 0.3409], ["H", 0.8333, 0.5, 0.3409], ["H", 0.0, 0.8333, 0.3409], ["H", 1.0, 0.3333, 0.3409], ["Ga", 0.0029, 0.4992, 0.9981], ["Ga", 0.1648, 0.8325, 0.9994], ["Ga", 0.9892, 0.9926, 0.9997], ["Ga", 0.165, 0.3304, 0.0077], ["Ga", 0.328, 0.6667, 0.0024], ["Ga", 0.3264, 0.1618, 0.9972], ["Ga", 0.4964, 0.4985, 0.0], ["Ga", 0.6539, 0.8269, 0.0001], ["Ga", 0.4997, 0.999, 0.0003], ["Ga", 0.663, 0.3288, 0.9988], ["Ga", 0.8269, 0.6643, 0.9978], ["Ga", 0.8341, 0.1692, 0.9992], ["N", 0.161, 0.6653, 0.0143], ["N", 0.332, 0.999, 0.013], ["N", 0.158, 0.16, 0.0139], ["N", 0.3312, 0.4989, 0.0145], ["N", 0.494, 0.8311, 0.0151], ["N", 0.4947, 0.3294, 0.0126], ["N", 0.6631, 0.6645, 0.014], ["N", 0.8245, 0.9976, 0.0128], ["N", 0.6684, 0.1682, 0.0137], ["N", 0.8337, 0.499, 0.0113], ["N", 0.9953, 0.8288, 0.0129], ["N", 0.9987, 0.3333, 0.0142], ["Ga", 0.1653, 0.6668, 0.0553], ["Ga", 0.3333, 0.9998, 0.0545], ["Ga", 0.1659, 0.1636, 0.0558], ["Ga", 0.3352, 0.5015, 0.0564], ["Ga", 0.5001, 0.834, 0.0558], ["Ga", 0.4992, 0.3322, 0.0544], ["Ga", 0.6671, 0.6668, 0.0551], ["Ga", 0.8318, 0.9997, 0.0547], ["Ga", 0.6668, 0.1672, 0.055], ["Ga", 0.8333, 0.5003, 0.0539], ["Ga", 0.9991, 0.8318, 0.0546], ["Ga", 0.9979, 0.3336, 0.056], ["N", 0.0, 0.5, 0.0689], ["N", 0.1667, 0.8333, 0.0689], ["N", 0.0, 0.0, 0.0689], ["N", 0.1667, 0.3333, 0.0689], ["N", 0.3333, 0.6667, 0.0689], ["N", 0.3333, 0.1667, 0.0689], ["N", 0.5, 0.5, 0.0689], ["N", 0.6667, 0.8333, 0.0689], ["N", 0.5, 0.0, 0.0689], ["N", 0.6667, 0.3333, 0.0689], ["N", 0.8333, 0.6667, 0.0689], ["N", 0.8333, 0.1667, 0.0689], ["Ga", 0.0, 0.5, 0.1106], ["Ga", 0.1667, 0.8333, 0.1106], ["Ga", 0.0, 0.0, 0.1106], ["Ga", 0.1667, 0.3333, 0.1106], ["Ga", 0.3333, 0.6667, 0.1106], ["Ga", 0.3333, 0.1667, 0.1106], ["Ga", 0.5, 0.5, 0.1106], ["Ga", 0.6667, 0.8333, 0.1106], ["Ga", 0.5, 0.0, 0.1106], ["Ga", 0.6667, 0.3333, 0.1106], ["Ga", 0.8333, 0.6667, 0.1106], ["Ga", 0.8333, 0.1667, 0.1106], ["N", 0.1667, 0.6667, 0.1242], ["N", 0.3333, 1.0, 0.1242], ["N", 0.1667, 0.1667, 0.1242], ["N", 0.3333, 0.5, 0.1242], ["N", 0.5, 0.8333, 0.1242], ["N", 0.5, 0.3333, 0.1242], ["N", 0.6667, 0.6667, 0.1242], ["N", 0.8333, 1.0, 0.1242], ["N", 0.6667, 0.1667, 0.1242], ["N", 0.8333, 0.5, 0.1242], ["N", 0.0, 0.8333, 0.1242], ["N", 1.0, 0.3333, 0.1242], ["Ga", 0.1667, 0.6667, 0.1659], ["Ga", 0.3333, 1.0, 0.1659], ["Ga", 0.1667, 0.1667, 0.1659], ["Ga", 0.3333, 0.5, 0.1659], ["Ga", 0.5, 0.8333, 0.1659], ["Ga", 0.5, 0.3333, 0.1659], ["Ga", 0.6667, 0.6667, 0.1659], ["Ga", 0.8333, 1.0, 0.1659], ["Ga", 0.6667, 0.1667, 0.1659], ["Ga", 0.8333, 0.5, 0.1659], ["Ga", 0.0, 0.8333, 0.1659], ["Ga", 1.0, 0.3333, 0.1659], ["N", 0.0, 0.5, 0.1796], ["N", 0.1667, 0.8333, 0.1796], ["N", 0.0, 0.0, 0.1796], ["N", 0.1667, 0.3333, 0.1796], ["N", 0.3333, 0.6667, 0.1796], ["N", 0.3333, 0.1667, 0.1796], ["N", 0.5, 0.5, 0.1796], ["N", 0.6667, 0.8333, 0.1796], ["N", 0.5, 0.0, 0.1796], ["N", 0.6667, 0.3333, 0.1796], ["N", 0.8333, 0.6667, 0.1796], ["N", 0.8333, 0.1667, 0.1796], ["Ga", 0.0, 0.5, 0.2212], ["Ga", 0.1667, 0.8333, 0.2212], ["Ga", 0.0, 0.0, 0.2212], ["Ga", 0.1667, 0.3333, 0.2212], ["Ga", 0.3333, 0.6667, 0.2212], ["Ga", 0.3333, 0.1667, 0.2212], ["Ga", 0.5, 0.5, 0.2212], ["Ga", 0.6667, 0.8333, 0.2212], ["Ga", 0.5, 0.0, 0.2212], ["Ga", 0.6667, 0.3333, 0.2212], ["Ga", 0.8333, 0.6667, 0.2212], ["Ga", 0.8333, 0.1667, 0.2212], ["N", 0.1667, 0.6667, 0.2349], ["N", 0.3333, 1.0, 0.2349], ["N", 0.1667, 0.1667, 0.2349], ["N", 0.3333, 0.5, 0.2349], ["N", 0.5, 0.8333, 0.2349], ["N", 0.5, 0.3333, 0.2349], ["N", 0.6667, 0.6667, 0.2349], ["N", 0.8333, 1.0, 0.2349], ["N", 0.6667, 0.1667, 0.2349], ["N", 0.8333, 0.5, 0.2349], ["N", 0.0, 0.8333, 0.2349], ["N", 1.0, 0.3333, 0.2349], ["H", 0.3333, 1.0, 0.2566], ["H", 0.1667, 0.1667, 0.2566], ["H", 0.3333, 0.5, 0.2566], ["H", 0.5, 0.8333, 0.2566], ["H", 0.6667, 0.6667, 0.2566], ["H", 0.6667, 0.1667, 0.2566], ["H", 0.8333, 0.5, 0.2566], ["H", 0.0, 0.8333, 0.2566], ["H", 1.0, 0.3333, 0.2566], ["O", 0.5446, 0.0008, 0.6377], ["O", 0.3296, 0.1697, 0.6361], ["O", 0.7822, 0.3213, 0.7941], ["O", 0.7248, 0.0546, 0.8591], ["O", 0.9865, 0.7139, 0.6846], ["Y", 0.4198, 0.5299, 0.8202], ["O", 0.8772, 0.9424, 0.8466], ["Hf", 0.7946, 0.7372, 0.8205], ["O", 0.6617, 0.3486, 0.6378], ["O", 0.2757, 0.368, 0.793], ["O", 0.9042, 0.2051, 0.7416], ["O", 0.4068, 0.7237, 0.8243], ["Hf", 0.1095, 0.9112, 0.7686], ["Hf", 0.0221, 0.3466, 0.9278], ["O", 0.1164, 0.5306, 0.8019], ["O", 0.8045, 0.943, 0.7004], ["O", 0.0292, 0.7579, 0.7388], ["Hf", 0.2323, 0.7302, 0.82], ["O", 0.2197, 0.096, 0.8027], ["O", 0.5047, 0.4046, 0.7533], ["O", 0.8668, 0.2061, 0.9595], ["O", 0.0942, 0.1818, 0.8598], ["Hf", 0.8244, 0.5306, 0.6617], ["O", 0.435, 0.4002, 0.6933], ["O", 0.5735, 0.918, 0.7485], ["O", 0.6449, 0.1904, 0.7423], ["O", 0.7619, 0.4772, 0.7412], ["O", 0.2712, 0.1335, 0.961], ["O", 0.5715, 0.1178, 0.905], ["O", 0.2601, 0.1016, 0.8967], ["Hf", 0.1863, 0.9975, 0.6603], ["Hf", 0.6142, 0.8825, 0.832], ["Hf", 0.9267, 0.4745, 0.8185], ["O", 0.7026, 0.7065, 0.7335], ["Hf", 0.6731, 0.4245, 0.7809], ["O", 0.216, 0.8519, 0.6397], ["O", 0.9749, 0.9583, 0.7448], ["Hf", 0.6159, 0.8247, 0.7192], ["O", 0.1728, 0.234, 0.7433], ["O", 0.6163, 0.7085, 0.8464], ["Y", 0.6116, 0.5438, 0.8757], ["O", 0.0654, 0.1911, 0.9139], ["Hf", 0.0892, 0.6417, 0.7114], ["O", 0.8516, 0.2368, 0.9026], ["Hf", 0.0047, 0.3574, 0.6608], ["O", 0.3875, 0.1073, 0.6844], ["Hf", 0.2709, 0.2902, 0.8928], ["O", 0.0118, 0.4802, 0.7399], ["O", 0.7914, 0.6531, 0.6341], ["Y", 0.4437, 0.0202, 0.7241], ["Hf", 0.1768, 0.6807, 0.9345], ["O", 0.9604, 0.4926, 0.6361], ["Hf", 0.7777, 0.8196, 0.9364], ["O", 0.4948, 0.2488, 0.7947], ["Hf", 0.9086, 0.8103, 0.7115], ["O", 0.6555, 0.3249, 0.9595], ["O", 0.9239, 0.9, 0.9043], ["Hf", 0.0067, 0.1231, 0.7182], ["O", 0.2783, 0.8136, 0.7073], ["O", 0.9768, 0.8815, 0.8018], ["O", 0.6164, 0.7934, 0.9615], ["O", 0.8217, 0.204, 0.6872], ["Hf", 0.8226, 0.3254, 0.7224], ["O", 0.491, 0.6692, 0.6895], ["O", 0.7652, 0.5169, 0.9051], ["O", 0.83, 0.6613, 0.8565], ["Hf", 0.0369, 0.0838, 0.821], ["Hf", 0.6024, 0.6633, 0.6532], ["O", 0.118, 0.7867, 0.9041], ["Hf", 0.7119, 0.0336, 0.6611], ["O", 0.5412, 0.0067, 0.963], ["O", 0.0469, 0.9922, 0.6352], ["O", 0.9306, 0.4651, 0.6891], ["O", 0.2463, 0.8631, 0.7907], ["O", 0.6657, 0.3834, 0.6906], ["Hf", 0.3263, 0.2467, 0.7697], ["O", 0.0658, 0.6412, 0.8463], ["O", 0.2541, 0.4493, 0.92], ["Y", 0.7349, 0.0937, 0.7763], ["O", 0.7167, 0.8808, 0.8], ["Hf", 0.4312, 0.6299, 0.9345], ["O", 0.0464, 0.4936, 0.9597], ["O", 0.5124, 0.1612, 0.8529], ["O", 0.8359, 0.404, 0.8573], ["O", 0.3174, 0.6595, 0.9638], ["Y", 0.122, 0.9814, 0.9337], ["Hf", 0.9525, 0.6143, 0.8826], ["Y", 0.3536, 0.974, 0.8886], ["O", 0.8599, 0.1847, 0.6352], ["O", 0.8574, 0.5886, 0.8012], ["O", 0.5558, 0.0132, 0.8088], ["O", 0.3839, 0.4211, 0.8602], ["Hf", 0.6185, 0.5015, 0.7188], ["O", 0.4739, 0.3754, 0.9085], ["Hf", 0.6265, 0.4612, 0.9384], ["O", 0.7404, 0.9691, 0.9168], ["Y", 0.109, 0.3798, 0.7667], ["O", 0.483, 0.4991, 0.9609], ["O", 0.1932, 0.5698, 0.6807], ["Y", 0.3628, 0.795, 0.6645], ["Hf", 0.6867, 0.0968, 0.9356], ["O", 0.2915, 0.06, 0.7501], ["O", 0.4258, 0.6804, 0.6347], ["O", 0.043, 0.5193, 0.9064], ["Hf", 0.4874, 0.294, 0.6635], ["O", 0.1051, 0.2956, 0.6917], ["O", 0.2899, 0.5258, 0.7369], ["Hf", 0.6978, 0.2101, 0.8713], ["O", 0.4995, 0.472, 0.6369], ["O", 0.9432, 0.9481, 0.9619], ["Hf", 0.4118, 0.0667, 0.8166], ["O", 0.6187, 0.5518, 0.8047], ["O", 0.1555, 0.8171, 0.96], ["Hf", 0.294, 0.4763, 0.6991], ["O", 0.557, 0.9382, 0.6911], ["O", 0.1508, 0.3736, 0.635], ["O", 0.9624, 0.1791, 0.7985], ["O", 0.3603, 0.7546, 0.9133], ["O", 0.308, 0.9027, 0.8458], ["O", 0.7043, 0.8639, 0.6383], ["O", 0.7831, 0.6502, 0.9585], ["Hf", 0.9065, 0.0522, 0.8846], ["O", 0.7259, 0.6416, 0.6842], ["O", 0.0658, 0.995, 0.6937], ["O", 0.6111, 0.6602, 0.9135]]}, "definitions": "The barrier for holes is the channel's valence edge less the insulator's, and that for electrons is the insulator's conduction edge less the channel's. By our own rule, the glass's valence edge passes over one filled level for every 20 anions, which in oxides usually puts it 0.2 to 0.7 eV under the highest, and with nitrogen can put it further. Its conduction edge passes over up to as many empty levels that are spread over fewer than ten atoms.", "run_times": ["r²SCAN and HSE06 on the channel's crystal (4 atoms): 11 s on 16 vCPUs (Intel Xeon).", "melt, quench and vibrations of the glass with PET-MAD, 6 runs (87 atoms): 1,227 to 1,283 s each on 4 vCPUs (AMD EPYC).", "r²SCAN relaxation of the glass in the DFT code, 6 runs (87 atoms): 89 to 566 s each on 16 vCPUs (AMD EPYC, Intel Xeon).", "levels of the glass in the DFT code, once with HSE06 and twice with dielectric-dependent PBE0, 6 runs (87 atoms): 328 to 394 s each on 16 vCPUs (AMD EPYC).", "melt and quench of the insulator on the channel with PET-MAD, 10 runs (293 atoms): 897 to 1,518 s each on 16 vCPUs (AMD EPYC, Intel Xeon).", "r²SCAN relaxation of the stack in the DFT code, 10 runs (383 atoms): 543 to 1,703 s each on 16 vCPUs (Intel Xeon)."]}